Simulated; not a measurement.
{"formula": "Fe4CoIrSi2", "space_group": "P-4m2", "property": "magnetic moments under pressure", "method": {"name": "r²SCAN, from cells of slightly less and more volume with the shape and atoms relaxed, at 0 K", "program": "dft", "known_error": "In our tests of r²SCAN on three strongly magnetic metals, the net moment's fall with pressure was within 12% of the measured one in two of them, but three times too small in YFe₂, and in 29 crystals whose d ln m/d ln V was 1 or more, another meta-GGA found no magnetic order in half, and typically differed by a factor of two in the rest."}, "notes": ["The values leave out spin–orbit coupling.", "The remaining notes are on the crystal's structure and ground state.", "r²SCAN puts the magnetic metals Cr, Fe and Co too low in energy beside many of their compounds, so one that has been made can seem unstable, most of all where that element is among its competing phases.", "r²SCAN can give a metal moments that are too large, or that the real one lacks, and can choose the wrong order."], "values": {"log_moment_slope_with_log_volume": 0.97, "hydrostatic_bulk_modulus_GPa": 226}, "structure": {"cell": {"a": 3.998, "c": 5.754}, "sites": [["Fe", "1a", 0, 0, 0], ["Fe", "1c", 0.5, 0.5, 0.5], ["Fe", "2g", 0, 0.5, 0.2339], ["Co", "1b", 0.5, 0.5, 0], ["Ir", "1d", 0, 0, 0.5], ["Si", "2g", 0, 0.5, 0.759]], "relaxed_in": "r²SCAN", "starting_structure": "a calculated one from the Open Quantum Materials Database"}, "ground_state": {"method": "r²SCAN", "program": "dft", "energy_above_hull_meV_per_atom": 22, "magnetic_order": "ferromagnetic"}, "notes_on_the_results": {"notes": ["With 2% less and more volume (steps of 0.02 in ln V), and the shape and atoms relaxed, in the same magnetic order, the pressure changes by +4.82 and −4.23 GPa, which is a bulk modulus of 226 GPa. Each 1% of volume changes a by 0.33% and c by 0.34%.", "The integral of the spin density's size, which is 1.48 μB per atom, changes by −1.73% when squeezed and by +2.16% when stretched, so d ln m/d ln V is 0.97. The net moment changes by −0.145 and +0.205 μB per formula unit."]}, "run_times": {"this_property": ["r²SCAN relaxation in a fixed cell, 5 runs (8 atoms, 972 k-points, spin-polarised): from 18 s (1 step) to 25 s (4 steps) on 16 vCPUs (AMD EPYC), summing to 1.9 min."]}}